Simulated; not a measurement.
{"material": "amorphous Al₄₀Hf₃₇Si₂₃ oxide", "family": "amorphous high-κ oxides", "design": {"base": "Al", "second": "Hf", "second_percent": 37, "third": "Si", "third_percent": 23, "fourth": null, "fourth_percent": 0, "nitrogen": 0}, "nominal_atomic_percent": {"Al": 14.29, "Hf": 13.21, "O": 64.29, "Si": 8.21}, "method": "One cell of this glass, which learned potentials quenched from the melt and DFT then relaxed. One cell's values scatter about the glass's. Springs kept the hot anions from pairing. So fast a quench leaves more disorder than a real glass has, and the composition may really crystallise or unmix. VASP then calculated the cells in r²SCAN+rVV10 at one k-point, without spin. A cell counts as relaxed if no force is over 0.15 eV/Å. A learned potential proposes how the ions follow a strain or a field, and directions in which it slides are pinned. That can leave one cell's modulus a fifth too high. The moduli are Voigt's averages, an upper bound. Neighbours are counted within 1.32 times the cation's usual distance to its three nearest anions, and their means are over the cations. The mean bond length averages each kind of bond's median. The formation energy is from the elements' crystals and molecules, whose runs had their own cutoff and k-meshes, with no correction. The electrons' responses are plain r²SCAN's. The spectrum is of independent electrons on a finer mesh, with the empty bands raised by HSE06's shift. Tauc's line is fitted where α is 30,000 to 200,000 per cm, and no gap is given where it ends well below the cells' lowest transitions. The index is at 633 nm, from ε∞ in a finite field, with that spectrum's dispersion.", "check_against_measurements": {"summary": "Against measurements on dense films and bulk glasses of oxides and oxynitrides, this method's mean error, and its root-mean-square error in a change, were: density 1% low and 5% (45 cases); Young's modulus 18% low and 21% (29 cases); index 1% high and 3% (34 cases); dielectric constant κ 3% low and 37% (76 cases); Tauc gap 13% low and 23% (31 cases, and 1 with no value). Over amorphous materials of all sorts, they were 1% high and 2% for 50 bond lengths, and 1% high and 13% for 53 coordination numbers. No formation energy or thermal conductivity was compared.", "properties": {"density": {"bar": "met", "least_change_taken_as_resolved": "12%"}, "Young's modulus": {"bar": "missed, with an error in a change of 21% (23% among films), against a bar of 11% and 64% for predicting no change", "least_change_taken_as_resolved": "26%"}, "refractive index": {"bar": "missed, with an error in a change of 4.1% among films, against a bar of 3.5% and 19% for predicting no change", "least_change_taken_as_resolved": "7%"}, "dielectric constant κ": {"bar": "missed, with an error in a change of 37% (45% among films), against a bar of 15% and 90% for predicting no change", "least_change_taken_as_resolved": "57%"}, "Tauc gap": {"bar": "missed, with an error in a change of 23%, against a bar of 9% and 39% for predicting no change", "least_change_taken_as_resolved": "26%"}, "mean bond length": {"bar": "missed, with an error in a change of 2.7% among films, against a bar of 2% and 22% for predicting no change", "least_change_taken_as_resolved": "4%"}, "mean coordination number": {"bar": "missed, with an error in a change of 13% (15% among films), against a bar of 10% and 69% for predicting no change", "least_change_taken_as_resolved": "17%"}}}, "atoms_in_the_cell": {"Al": 14, "Hf": 13, "O": 63, "Si": 8}, "density_g_per_cm3": 5.643, "youngs_modulus_gpa": 114.425, "mean_coordination": 4.943, "mean_bond_length_angstrom": 1.918, "formation_energy_ev_per_atom": -3.32, "static_dielectric_constant": 10.863, "refractive_index": 1.819, "tauc_gap_ev": 5.943, "bulk_modulus_gpa": 87.16, "shear_modulus_gpa": 44.656, "electronic_dielectric_constant": 3.24, "hse06_gap_between_levels_at_gamma_ev": 5.247, "failures": [], "structure_from_the_learned_potential": {"cubic_cell_side_angstrom": 10.506, "positions_angstrom": {"Al": [[4.601, 9.95, 7.899], [0.717, 2.81, 0.078], [0.97, 7.434, 3.738], [5.412, 9.537, 1.566], [4.73, 3.96, 1.349], [8.065, 8.175, 9.805], [6.13, 3.929, 9.345], [6.818, 0.619, 9.689], [9.099, 5.562, 2.462], [2.558, 10.093, 2.231], [9.621, 3.737, 4.779], [2.003, 5.025, 4.909], [3.483, 2.183, 4.956], [0.261, 8.067, 1.284]], "Hf": [[7.197, 10.085, 6.441], [8.114, 3.116, 1.104], [0.808, 6.395, 9.462], [6.761, 2.784, 3.992], [4.783, 9.134, 4.562], [2.284, 1.401, 7.518], [9.665, 7.003, 6.349], [3.732, 1.424, 10.444], [0.538, 0.497, 4.595], [6.54, 6.516, 4.426], [4.8, 4.577, 6.576], [2.664, 7.82, 7.159], [3.391, 6.837, 1.966]], "O": [[0.569, 4.28, 9.556], [2.691, 10.466, 0.577], [5.089, 5.771, 1.238], [5.817, 4.552, 4.768], [10.48, 10.339, 9.109], [2.794, 9.722, 7.789], [4.691, 8.052, 7.971], [2.516, 3.464, 4.07], [9.003, 8.987, 7.062], [2.178, 6.212, 3.637], [4.146, 1.093, 8.497], [5.168, 10.289, 6.215], [8.117, 3.296, 5.696], [6.828, 7.668, 0.393], [3.642, 2.915, 6.582], [4.291, 8.287, 1.074], [6.295, 3.46, 2.104], [1.588, 6.948, 0.7], [0.643, 8.086, 7.918], [9.397, 4.6, 1.032], [3.124, 5.595, 6.137], [9.69, 7.585, 10.264], [9.376, 10.031, 3.832], [4.894, 7.292, 3.536], [10.369, 2.224, 4.644], [5.337, 5.461, 8.521], [0.938, 3.009, 7.225], [7.095, 4.92, 0.005], [0.529, 0.143, 6.716], [10.341, 9.766, 1.187], [0.25, 5.031, 5.158], [5.873, 6.413, 6.38], [9.745, 1.76, 0.234], [6.71, 8.51, 5.145], [3.219, 8.393, 5.349], [1.702, 0.788, 3.094], [1.066, 3.118, 1.73], [5.038, 2.036, 4.291], [1.723, 8.548, 2.601], [10.124, 7.006, 2.635], [0.577, 7.875, 5.354], [2.487, 6.432, 8.594], [7.405, 6.197, 2.418], [10.29, 5.603, 7.682], [7.999, 1.207, 7.362], [1.935, 2.036, 9.568], [6.405, 3.401, 7.618], [7.998, 1.554, 2.511], [7.164, 2.358, 9.944], [3.14, 4.712, 1.848], [5.523, 0.32, 0.349], [4.236, 10.069, 2.897], [6.892, 9.636, 2.58], [7.294, 0.747, 4.725], [8.21, 10.046, 10.173], [8.443, 6.373, 5.037], [4.704, 3.371, 10.197], [7.373, 7.374, 8.347], [6.352, 10.044, 8.378], [8.984, 3.482, 8.165], [2.474, 0.922, 5.534], [3.69, 2.406, 1.847], [8.637, 4.09, 3.37]], "Si": [[2.466, 3.33, 2.409], [9.747, 0.123, 0.008], [10.423, 9.569, 7.708], [6.619, 6.186, 0.962], [7.954, 0.103, 3.324], [5.874, 6.912, 7.936], [10.506, 3.994, 8.027], [7.878, 2.785, 7.219]]}}, "structure_relaxed_by_dft": {"cubic_cell_side_angstrom": 10.497, "positions_angstrom": {"Al": [[4.586, 9.925, 7.891], [0.717, 2.821, 0.081], [0.979, 7.436, 3.754], [5.399, 9.523, 1.56], [4.727, 3.942, 1.358], [8.061, 8.179, 9.794], [6.126, 3.912, 9.339], [6.81, 0.618, 9.68], [9.094, 5.576, 2.475], [2.549, 10.095, 2.218], [9.614, 3.732, 4.767], [2.003, 5.018, 4.909], [3.488, 2.173, 4.959], [0.262, 8.077, 1.298]], "Hf": [[7.178, 10.069, 6.44], [8.118, 3.132, 1.103], [0.805, 6.399, 9.472], [6.762, 2.772, 3.99], [4.777, 9.138, 4.55], [2.279, 1.394, 7.513], [9.639, 6.995, 6.354], [3.73, 1.422, 10.429], [0.557, 0.497, 4.578], [6.531, 6.51, 4.419], [4.798, 4.568, 6.577], [2.637, 7.801, 7.137], [3.399, 6.812, 1.967]], "O": [[0.581, 4.283, 9.546], [2.688, 10.438, 0.558], [5.087, 5.754, 1.234], [5.817, 4.544, 4.771], [10.468, 10.358, 9.088], [2.778, 9.708, 7.768], [4.682, 8.039, 7.947], [2.526, 3.46, 4.083], [8.992, 8.987, 7.045], [2.182, 6.207, 3.637], [4.145, 1.082, 8.482], [5.156, 10.277, 6.211], [8.118, 3.29, 5.691], [6.822, 7.658, 0.379], [3.642, 2.911, 6.582], [4.289, 8.267, 1.063], [6.29, 3.451, 2.105], [1.589, 6.952, 0.715], [0.626, 8.082, 7.932], [9.397, 4.628, 1.03], [3.117, 5.601, 6.141], [9.684, 7.598, 10.268], [9.379, 10.012, 3.828], [4.889, 7.29, 3.527], [10.35, 2.214, 4.629], [5.336, 5.454, 8.518], [0.934, 3.006, 7.213], [7.097, 4.905, 0.004], [0.525, 0.145, 6.693], [10.341, 9.779, 1.186], [0.25, 5.021, 5.152], [5.874, 6.401, 6.372], [9.732, 1.776, 0.23], [6.7, 8.494, 5.143], [3.21, 8.393, 5.331], [1.724, 0.833, 3.073], [1.054, 3.133, 1.734], [5.036, 2.025, 4.284], [1.707, 8.567, 2.62], [10.119, 7.016, 2.651], [0.603, 7.842, 5.389], [2.484, 6.429, 8.594], [7.397, 6.195, 2.414], [10.273, 5.604, 7.678], [7.981, 1.199, 7.361], [1.933, 2.038, 9.564], [6.399, 3.398, 7.608], [7.995, 1.55, 2.502], [7.152, 2.354, 9.933], [3.144, 4.69, 1.869], [5.517, 0.324, 0.353], [4.225, 10.062, 2.882], [6.882, 9.621, 2.573], [7.29, 0.733, 4.72], [8.204, 10.044, 10.164], [8.446, 6.372, 5.008], [4.695, 3.365, 10.19], [7.38, 7.364, 8.33], [6.337, 10.023, 8.382], [8.979, 3.478, 8.173], [2.478, 0.91, 5.525], [3.689, 2.387, 1.843], [8.629, 4.084, 3.355]], "Si": [[2.458, 3.298, 2.423], [9.739, 0.137, 0.004], [10.411, 9.568, 7.696], [6.616, 6.178, 0.955], [7.954, 0.096, 3.315], [5.87, 6.905, 7.928], [0.003, 3.997, 8.022], [7.875, 2.781, 7.219]]}}, "run_times": ["melt and quench on the learned potential PET-MAD-S 1.6 (with VASP's single points, to correct its pressure), 6 runs (98 atoms): 4,872 to 12,192 s each on 4 vCPUs (AMD EPYC).", "r²SCAN+rVV10 relaxation in VASP, 6 runs (98 atoms): 278 to 568 s each on 16 vCPUs (AMD EPYC, Intel Xeon).", "r²SCAN response to a field in VASP, 4 runs (98 atoms): 1,222 to 1,753 s each on 16 vCPUs (AMD EPYC).", "r²SCAN+rVV10 force constants in VASP, 4 runs (98 atoms): 407 to 749 s each on 16 vCPUs (AMD EPYC, Intel Xeon).", "r²SCAN+rVV10 elastic constants in VASP, 6 runs (98 atoms): 652 to 1,143 s each on 16 vCPUs (AMD EPYC, Intel Xeon).", "HSE06 levels in VASP, 4 runs (98 atoms): 112 to 198 s each on 16 vCPUs (AMD EPYC, Intel Xeon).", "r²SCAN optical spectrum in VASP, 4 runs (98 atoms): 483 to 687 s each on 16 vCPUs (AMD EPYC)."]}